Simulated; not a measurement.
{"fragment": "Si3H8", "formula": "Si3H8", "covered_by": "Si*, 12 in the cell, or 8.9 a nm²", "face": "Mo₃Si(110)", "about": "Part of a network of reactions for the thermal atomic layer deposition of Mo3Si on itself. The slab was cut from the crystal at rev-vdW-DF2's lattice (a = 4.891 Å), and is 6.7 Å thick, with its lowest 44% of atoms held and Si outermost. In rev-vdW-DF2 it had the lowest surface energy of 15 endings of 5 low-index faces that aren't polar, each in its smallest cell, at chemical potentials midway between those of the film's equilibria with its two neighbouring solids. In rev-vdW-DF2's tests of this slab with Cl, CO and an adatom, a finer k-mesh than the energies' moved an energy of adsorption by up to 0.008 eV (0.5%), a wider cell (where the site was the same) by 0.005 eV (0.3%), and more held layers by 0.05 eV (3.1%), where the percentages are of those energies' mean size.", "method": "Plane-wave PAW DFT in our DFT code. rev-vdW-DF2 made the structures and vibrations, from starts that learned potentials proposed, and r²SCAN+rVV10, optB88-vdW and RPBE are single points on those structures. optB88-vdW is close kin to rev-vdW-DF2, so their agreement shows little. RPBE has no dispersion, so it binds large fragments too weakly, to the slab and to each other. A star marks what is adsorbed. Energies are electronic, with no zero-point energy unless they say so. PET-MAD ran with D3 dispersion. The slab is Mo48Si24, with its lowest 32 atoms held, in a cell of 1.35 nm² by 25 Å, with a dipole correction. Its k-mesh is 2×2 shifted for structures and 3×3 shifted for energies, which are extrapolated from a Gaussian smearing of 0.2 eV. Each energy had a search for lower electronic states. rev-vdW-DF2's also tested for a magnet, and the other methods have spin only where it found one. In a bond or a structure the slab's atoms are marked (s) and the layer's (l), and z is from the slab's highest atom under the layer alone. Atoms count as bonded within 1.22 times the sum of their covalent radii plus 0.1 Å, and hollows of different stacking aren't told apart. Wavenumbers are with the slab held still, so by the reduced mass the stretch of a bond to one of its atoms is too low, by up to about half where that atom is much the lighter. The layer is held still too, so the stretch of a heavy atom's bond to one of its light atoms can be several times too low. The layer serves as the surface. Its atoms stay near their places in the lowest arrangement found in which all touch the slab, and none of the slab's moves by over about 1.8 Å. Each energy is taken against that layer alone. Whatever the equation names is added to the whole layer. Whether such a layer would form, or last at a process's temperature, isn't tested here.", "the_layer_alone_in_rev-vdW-DF2": {"copies_by_their_bonds": {"Si to 3 Mo and 2 Si": 6, "Si to 2 Mo and 2 Si": 4, "Si to 3 Mo and 1 Si": 2}, "contacts_of_bonding_length_between_copies": {"Si–Si": 9}}, "known_errors": ["Against 9 binding energies of H, O and small molecules on Ru, Rh and Ir, derived from measurements, the mean absolute error was 0.33 eV (29% of the mean size) in rev-vdW-DF2, 0.49 (43%) in r²SCAN+rVV10, 0.33 (29%) in optB88-vdW and 0.29 (25%) in RPBE. In rev-vdW-DF2, all of them were too strong. RPBE's error is mostly that of NH₃ and two alkanes, which it binds too weakly or not at all. In rev-vdW-DF2, 7 differences between them of over 0.2 eV (0.61 on average) were 25% off, and 100% had the right sign. So rev-vdW-DF2 missed our pass mark (0.2 eV and 25%, with differences under 50% off and 85% right in sign). Trends between faces are barely tested. No measured case had a halogen, a precursor or a large ligand, or was on Mo or a compound.", "That check is of clean faces. Among spectators only two values were checked, water's binding among O on Ru and CO's barrier to burning among O on Rh (with 0.44 of a layer, against the measured 0.5), and the mean absolute error was 0.18 eV (20% of the mean size) in rev-vdW-DF2, 0.33 (37%) in r²SCAN+rVV10, 0.18 (21%) in optB88-vdW and 0.27 (30%) in RPBE. These are too few for a pass.", "A lower arrangement may exist. A fragment that is no step's reactant has seldom had such a start.", "Of 161 random states and tops on covered faces, a search twice as long from another seed found one lower by over 0.1 eV for 29 (18%), by 1.12 eV at most, and only a higher one for 25. It found one for 1 of the 2 that had none.", "In 14 random cases with no spin in the narrower cells, VASP's r²SCAN+rVV10 gave the saddles' heights over their two ends within 0.008 eV of this program's on average (1.0% of their mean size), and 0.04 eV at worst."], "search": "The learned potential PET-MAD relaxed 112 starts, and then 64 changes to the lowest. The starts brought the free molecule down onto the layer, so a lower form may lie behind a barrier. Another learned potential relaxed the lowest again, with more starts. DFT relaxed 5 of the proposed structures.", "reaction": "Si3H8(g) → Si3H8*", "its_energy_eV": {"covered": {"rev-vdW-DF2": -0.59, "r²SCAN+rVV10": -0.54, "optB88-vdW": -0.71, "RPBE": 0.28, "range": "0.99 eV, 187% of their mean size (0.17 eV without RPBE)", "signs": "differ, but only by RPBE's"}, "clean": {"rev-vdW-DF2": -2.16, "r²SCAN+rVV10": -2.26, "optB88-vdW": -1.95, "RPBE": -0.95}}, "rise_from_the_clean_face_eV": {"rev-vdW-DF2": 1.57, "r²SCAN+rVV10": 1.72, "optB88-vdW": 1.24, "RPBE": 1.23, "range": "0.49 eV, 34% of their mean size (0.48 eV without RPBE)", "signs": "agree"}, "in_rev-vdW-DF2": {"bonded": "no bond to the slab", "bonded_on_the_clean_face": "Si to 1 Mo; H to 1 Mo (×3); Si to 2 Mo and 2 Si", "bonds_to_the_slab_Å": "none, and the nearest contact is 2.84 Å", "own_bonds_Å": {"Si1–H2": 1.5, "Si1–H3": 1.5, "Si1–H4": 1.5, "Si1–Si5": 2.35, "Si5–H6": 1.5, "Si5–H7": 1.5, "Si5–Si8": 2.35, "Si8–H9": 1.5, "Si8–H10": 1.49, "Si8–H11": 1.5}, "bader_charge_e": -0.05, "bader_charges_e": {"Si1": 1.93, "Si5": 1.26, "Si8": 1.95}, "work_function_eV": {"the_layer_alone": 4.97, "with_it": 4.92}, "wavenumbers_cm-1": "27 37 46 58 63 76 100 118 141 299 371 400 412 445 538 563 669 677 832 844 886 900 906 909 915 2109 2124 2125 2134 2135 2145 2151 2155", "structure_Å": "Si1 0.00 0.00 3.87; H2 -0.60 0.03 5.24; H3 -0.83 -0.91 3.02; H4 -0.07 1.38 3.28; Si5 2.21 -0.78 4.02; H6 2.94 0.06 5.02; H7 2.91 -0.62 2.70; Si8 2.28 -3.03 4.68; H9 1.47 -3.22 5.91; H10 3.69 -3.47 4.95; H11 1.71 -3.90 3.60"}, "notes": ["Si3H8* is bound differently on the clean face (Si to 1 Mo; H to 1 Mo (×3); Si to 2 Mo and 2 Si), so the two faces' values are of unlike states."], "doubts": ["Some of these results are doubtful; see the notes after them."], "notes_on_the_results": {"doubts": ["On PET-MAD 9 of 48 starts of Si3H8* on the clean face broke up, so it may split as it lands. Its state is only the lowest that stayed whole."]}, "run_times": ["a search for a fragment's layers with the learned potential PET-MAD (104 atoms): 2,033 s on 16 vCPUs (AMD EPYC).", "anneals by molecular dynamics, and relaxations with a learned potential, and not DFT (84 atoms): 94 s on one shared H100.", "relaxations with a learned potential, and not DFT, 2 runs (84 to 95 atoms): 1 to 12 s each on one shared H100.", "rev-vdW-DF2 relaxation of a slab in our DFT code, 9 runs (84 to 95 atoms): 54 to 464 s each on 16 vCPUs (AMD EPYC, Intel Xeon).", "rev-vdW-DF2 single point on a slab in our DFT code, with a search for lower electronic states, 4 runs (84 to 95 atoms): 22 to 727 s each on 16 vCPUs (AMD EPYC, Intel Xeon).", "a search for a fragment's poses with the learned potential PET-MAD (95 atoms): 633 s on 16 vCPUs (AMD EPYC).", "r²SCAN+rVV10 single point on a slab in our DFT code, with a search for lower electronic states, 2 runs (84 to 95 atoms): 190 to 233 s each on 16 vCPUs (AMD EPYC, Intel Xeon).", "optB88-vdW single point on a slab in our DFT code, with a search for lower electronic states, 2 runs (84 to 95 atoms): 53 to 70 s each on 16 vCPUs (AMD EPYC, Intel Xeon).", "RPBE single point on a slab in our DFT code, with a search for lower electronic states, 2 runs (84 to 95 atoms): 45 to 61 s each on 16 vCPUs (AMD EPYC, Intel Xeon).", "rev-vdW-DF2 force constants of an adsorbate by finite differences in our DFT code, 2 runs (95 atoms): 300 to 446 s each on 16 vCPUs (AMD EPYC)."]}